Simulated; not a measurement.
{"material": "amorphous Ge₁₀S₇₄Te₁₁Se₅", "family": "selector and phase-change alloys", "design": {"base": "S", "second": "Se", "second_percent": 5, "third": "Te", "third_percent": 11, "fourth": "Ge", "fourth_percent": 10}, "nominal_atomic_percent": {"Ge": 10.0, "S": 74.0, "Se": 5.0, "Te": 11.0}, "method": "One cell of this glass, which learned potentials quenched from the melt and DFT then relaxed. One cell's values scatter about the glass's. The melts were cooled under a load, which was chosen to bring six trial glasses near their measured densities. So fast a quench leaves more disorder than a real glass has, and the composition may really crystallise or unmix. VASP then calculated the cells in r²SCAN+rVV10 at one k-point, without spin. A cell counts as relaxed if no force is over 0.15 eV/Å. A learned potential proposes how the ions follow a strain or a field, and directions in which it slides are pinned. That can leave one cell's modulus a fifth too high. The moduli are Voigt's averages, an upper bound. Neighbours are counted within 0.4 Å of the sum of their covalent radii but not across four-membered rings, and their means are over the atoms. The mean bond length averages each kind of bond's median. The formation energy is from the elements' crystals and molecules, whose runs had their own cutoff and k-meshes, with no correction. The electrons' responses are plain r²SCAN's. The spectrum is of independent electrons on a finer mesh, with the empty bands raised by HSE06's shift. Tauc's line is fitted where α is 100,000 to 400,000 per cm. The index is at 1550 nm, from that spectrum alone. The index leaves out the defects' absorption, below the Tauc gap or under 0.25 eV in r²SCAN. A nearly gapless cell's index can be a fifth from the others'.", "check_against_measurements": {"summary": "Against measurements on chalcogenide films and glasses, this method's mean error, and its root-mean-square error in a change, were: density 3% low and 4% (32 cases, and 1 with no value); Young's modulus 14% low and 20% (32 cases); index 7% high and 11% (18 cases); dielectric constant κ 4% high and 24% (8 cases, and 2 with no value); Tauc gap 22% low and 29% (27 cases). Over amorphous materials of all sorts, they were 1% high and 2% for 50 bond lengths, and 1% high and 13% for 53 coordination numbers. Between like materials the Tauc gap did no better than predicting no change. There were too few cases to judge dielectric constant κ. No formation energy or thermal conductivity was compared.", "properties": {"density": {"bar": "met", "least_change_taken_as_resolved": "10%"}, "Young's modulus": {"bar": "missed, with an error in a change of 20%, against a bar of 13% and 44% for predicting no change", "least_change_taken_as_resolved": "22%"}, "refractive index": {"bar": "missed, with an error in a change of 11%, against a bar of 3.5% and 22% for predicting no change", "least_change_taken_as_resolved": "13%"}, "mean bond length": {"bar": "missed, with an error in a change of 2.7% among films, against a bar of 2% and 22% for predicting no change", "least_change_taken_as_resolved": "4%"}, "mean coordination number": {"bar": "missed, with an error in a change of 13% (15% among films), against a bar of 10% and 69% for predicting no change", "least_change_taken_as_resolved": "17%"}}, "failed": {"Tauc gap, between like materials": "an error in a change of 29%, against a bar of 9% and 24% for predicting no change"}}, "atoms_in_the_cell": {"Ge": 10, "S": 74, "Se": 5, "Te": 11}, "density_g_per_cm3": 2.88, "mean_coordination": 2.2, "mean_bond_length_angstrom": 2.219, "formation_energy_ev_per_atom": -0.001, "failures": ["It gave no elastic constants. The learned potential, which proposes the ions' moves, kept sliding into other minima."], "structure_from_the_learned_potential": {"cubic_cell_side_angstrom": 14.148, "positions_angstrom": {"Ge": [[6.741, 8.513, 4.16], [3.601, 0.311, 3.122], [7.504, 5.176, 5.382], [4.663, 2.891, 5.255], [6.961, 13.413, 8.729], [10.672, 3.81, 4.869], [8.716, 11.282, 2.946], [6.962, 2.45, 7.432], [11.759, 2.679, 8.079], [11.103, 12.105, 4.254]], "S": [[13.398, 8.006, 5.366], [8.046, 11.513, 8.327], [4.536, 8.453, 4.579], [7.305, 5.403, 10.761], [13.456, 0.322, 3.015], [3.039, 13.568, 9.447], [2.688, 13.241, 4.732], [13.953, 6.426, 1.847], [13.789, 3.414, 7.435], [5.57, 4.537, 11.546], [6.035, 9.925, 1.393], [12.758, 12.148, 11.619], [11.185, 5.65, 6.062], [11.493, 7.219, 13.871], [0.624, 11.277, 1.638], [6.526, 1.667, 5.4], [4.08, 1.059, 0.118], [0.353, 12.372, 8.033], [8.477, 1.719, 1.109], [11.986, 12.075, 13.488], [1.823, 6.103, 6.412], [1.37, 12.533, 9.877], [11.845, 6.96, 4.577], [11.034, 10.973, 6.152], [1.225, 3.298, 0.243], [12.162, 0.838, 9.347], [8.019, 4.413, 7.42], [10.691, 2.035, 6.216], [4.13, 12.109, 8.371], [2.146, 8.451, 11.278], [6.721, 8.06, 1.931], [7.513, 2.773, 13.738], [2.551, 0.137, 1.15], [3.319, 2.479, 3.567], [4.961, 2.656, 8.529], [4.586, 10.645, 11.479], [8.706, 4.109, 3.821], [13.055, 13.163, 4.557], [7.381, 10.596, 4.581], [4.363, 7.856, 7.795], [5.971, 4.667, 1.734], [8.097, 7.335, 5.473], [1.414, 10.49, 3.349], [4.433, 9.364, 6.418], [6.362, 11.64, 11.694], [7.46, 4.699, 0.275], [5.295, 13.284, 7.205], [3.546, 7.121, 11.754], [11.014, 1.122, 11.01], [13.573, 2.237, 3.729], [9.871, 11.915, 9.147], [12.441, 5.696, 0.7], [1.138, 7.273, 4.881], [12.641, 9.811, 8.933], [13.754, 2.118, 13.992], [1.215, 6.74, 0.279], [8.26, 1.085, 8.574], [7.63, 8.183, 12.499], [9.269, 13.304, 3.739], [3.165, 11.414, 3.857], [7.722, 10.984, 0.914], [10.794, 10.476, 2.74], [4.154, 4.908, 0.894], [10.493, 7.397, 10.459], [3.504, 2.357, 7.096], [1.446, 4.234, 12.598], [0.204, 4.51, 9.06], [2.332, 7.39, 7.961], [0.217, 10.351, 7.909], [5.772, 13.906, 2.828], [6.971, 7.399, 10.712], [10.613, 4.069, 9.401], [6.312, 13.537, 10.898], [11.983, 3.354, 3.072]], "Se": [[13.437, 6.506, 8.902], [13.103, 9.907, 11.076], [11.073, 12.77, 7.509], [5.148, 5.191, 5.128], [9.887, 12.793, 13.494]], "Te": [[2.968, 12.025, 12.722], [3.852, 5.326, 10.038], [1.501, 9.943, 13.837], [5.759, 13.479, 0.44], [2.253, 2.45, 11.148], [3.349, 7.29, 1.182], [10.577, 0.98, 0.333], [11.618, 3.507, 11.536], [0.508, 0.546, 12.346], [9.714, 9.233, 11.767], [12.566, 6.657, 11.534]]}}, "structure_relaxed_by_dft": {"cubic_cell_side_angstrom": 14.135, "positions_angstrom": {"Ge": [[6.755, 8.514, 4.146], [3.565, 0.298, 3.228], [7.514, 5.209, 5.403], [4.691, 2.915, 5.255], [6.965, 13.442, 8.784], [10.646, 3.788, 4.88], [8.705, 11.308, 2.952], [7.007, 2.449, 7.424], [11.752, 2.622, 8.047], [11.097, 12.064, 4.31]], "S": [[13.395, 7.942, 5.302], [8.022, 11.498, 8.495], [4.539, 8.459, 4.531], [6.896, 5.659, 10.699], [13.394, 0.306, 2.99], [2.986, 13.65, 9.25], [2.662, 13.249, 4.888], [14.043, 6.567, 1.61], [13.769, 3.332, 7.351], [5.272, 4.732, 11.584], [6.04, 9.944, 1.427], [12.811, 12.116, 11.673], [11.17, 5.636, 6.059], [11.299, 6.868, 13.849], [0.602, 11.239, 1.822], [6.556, 1.689, 5.379], [3.979, 0.981, 0.22], [0.357, 12.351, 7.738], [8.499, 1.582, 1.22], [11.971, 11.936, 13.525], [1.811, 6.021, 6.353], [1.243, 12.727, 9.605], [11.825, 6.911, 4.543], [11.052, 10.886, 6.192], [1.446, 3.192, 0.251], [12.115, 0.794, 9.342], [8.045, 4.432, 7.437], [10.625, 1.99, 6.193], [4.154, 12.113, 8.391], [2.189, 8.707, 10.785], [6.765, 8.069, 1.924], [7.266, 2.477, 13.936], [2.467, 0.074, 1.279], [3.259, 2.474, 3.644], [5.017, 2.633, 8.552], [4.582, 10.779, 11.52], [8.693, 4.152, 3.815], [13.055, 13.128, 4.547], [7.395, 10.603, 4.606], [4.358, 7.828, 7.709], [6.082, 4.764, 1.812], [8.087, 7.375, 5.527], [1.464, 10.461, 3.506], [4.432, 9.366, 6.373], [6.315, 11.806, 11.823], [7.337, 4.482, 0.166], [5.33, 13.26, 7.212], [3.142, 7.15, 11.425], [10.934, 1.113, 10.975], [13.516, 2.212, 3.714], [9.895, 11.866, 9.222], [12.541, 5.586, 0.67], [1.123, 7.156, 4.801], [12.791, 9.784, 8.933], [13.867, 2.207, 13.918], [1.36, 6.733, 0.043], [8.308, 1.101, 8.598], [7.777, 8.11, 12.691], [9.301, 13.312, 3.796], [3.178, 11.437, 4.015], [7.722, 11.009, 0.927], [10.779, 10.469, 2.758], [4.148, 4.903, 1.279], [10.602, 7.478, 10.367], [3.54, 2.438, 7.119], [1.86, 4.156, 12.639], [0.299, 4.345, 9.012], [2.33, 7.359, 7.858], [0.34, 10.322, 7.858], [5.73, 13.933, 2.919], [6.656, 7.651, 11.025], [10.64, 4.064, 9.339], [6.218, 13.657, 10.925], [11.921, 3.34, 3.068]], "Se": [[13.617, 6.392, 8.971], [13.331, 9.966, 11.073], [11.085, 12.674, 7.568], [5.165, 5.223, 5.112], [9.902, 12.713, 13.45]], "Te": [[2.785, 12.114, 12.564], [3.62, 5.272, 9.866], [1.466, 10.115, 13.968], [5.647, 13.396, 0.523], [2.542, 2.272, 11.236], [3.459, 7.325, 0.988], [10.509, 0.988, 0.126], [11.622, 3.495, 11.481], [0.403, 0.695, 12.06], [9.689, 9.214, 11.687], [12.576, 6.552, 11.546]]}}, "run_times": ["melt and quench on a learned NEP in LAMMPS, and an anneal on PET-MAD-S 1.6, 6 runs (100 atoms): 1,057 to 2,474 s each on 4 vCPUs (AMD EPYC).", "r²SCAN+rVV10 relaxation in VASP, 6 runs (100 atoms): 642 to 2,337 s each on 16 vCPUs (AMD EPYC, Intel Xeon).", "r²SCAN response to a field in VASP, with no result, 2 runs: 109 to 123 s each on 16 vCPUs (AMD EPYC).", "r²SCAN+rVV10 elastic constants in VASP, 5 runs (100 atoms): 1,090 to 1,408 s each on 16 vCPUs (AMD EPYC, Intel Xeon).", "HSE06 levels in VASP, 4 runs (100 atoms): 169 to 1,323 s each on 16 vCPUs (AMD EPYC).", "r²SCAN optical spectrum in VASP, 4 runs (100 atoms): 604 to 780 s each on 16 vCPUs (AMD EPYC, Intel Xeon).", "r²SCAN response to a field in VASP, 2 runs (100 atoms): 1,781 to 3,397 s each on 16 vCPUs (AMD EPYC, Intel Xeon).", "r²SCAN+rVV10 force constants in VASP, 2 runs (100 atoms): 555 to 701 s each on 16 vCPUs (AMD EPYC, Intel Xeon).", "r²SCAN+rVV10 elastic constants in VASP, with no result: 179 s on 16 vCPUs (Intel Xeon)."]}